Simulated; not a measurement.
{"formula": "Mn2B", "space_group": "I4/mcm", "property": "relaxed structure and ground state", "method": {"name": "PBE", "program": "VASP 6.6.1", "in_general": "The crystal is relaxed with density functional theory in VASP, a plane-wave PAW code, using PBE, a GGA functional, with spin. DFT starts from a learned potential's guess (PET-MAD or PET-OMat) where that lies near the starting structure, and from the starting structure too where the guess goes far. A few collinear magnetic orders are tried wherever a moment survives, and the relaxation keeps the starting symmetry unless such an order lowers it. All this is at 0 K, for perfectly ordered crystals, without zero-point energy, spin–orbit coupling, a Hubbard U or long-range dispersion forces. VASP gives the energies, forces and stresses, and our own optimiser moves the atoms and the cell, with the stress corrected for the finite cutoff."}, "values": {"volume_Å3_per_atom": 8.88, "density_g_per_cm3": 7.52, "formation_energy_eV_per_atom": -0.395, "band_gap_eV": 0.0, "magnetic_order": "antiferromagnetic", "net_spin_moment_μB_per_formula_unit": 0.0, "largest_atomic_spin_moment_μB": 1.24}, "structure": {"cell": {"a": 5.067, "c": 4.15}, "sites": [["Mn", "8h", 0.1603, 0.6603, 0], ["B", "4a", 0, 0, 0.25]], "relaxed_in": "PBE", "starting_structure": "a measured one from the Crystallography Open Database", "before_relaxation": {"space_group": "I4/mcm", "cell": {"a": 5.148, "c": 4.208}, "sites": [["Mn", "8h", 0.163, 0.663, 0], ["B", "4a", 0, 0, 0.25]]}}, "measured": ["Measured at an unlisted temperature: a = 5.148 Å and c = 4.208 Å (Acta Chemica Scandinavica, 1950; COD 1511237). The relaxed volume is 4.5% smaller. In the measured cell, the relaxed fractional coordinates put every atom within 0.02 Å of its measured place."], "notes_on_the_results": {"notes": ["Relaxed Mn₂B: space group I4/mcm, 6 atoms in the primitive cell, 8.88 Å³ per atom, 7.52 g/cm³", "Neighbours: Mn has 4 B at 2.17 Å and 11 Mn at 2.30 to 2.69 Å. B has 2 B at 2.07 Å and 8 Mn at 2.17 Å.", "Formation energy: −0.395 eV per atom, from α-Mn (space group I-43m, taken as ferrimagnetic, unlike the real metal) and α-rhombohedral B (space group R-3m).", "Magnetism: antiferromagnetic, with no net moment. Spins are opposed in all of the Mn–Mn pairs at 2.30 Å and in all at 2.44 Å. The spins form alternating (110) layers, 1.3 to 2.3 Å apart. The moments within atomic spheres, whose radii are about 0.4 of each atom's shortest bond and so grow with it, are Mn ±1.24 and 0.00 μB.", "This is the lowest state found from 16 collinear starts. On the structure relaxed from parallel spins, rougher runs with fewer k-points give the states these energies in meV per magnetic atom, by the share of Mn–Mn pairs that are opposed: this order (all at 2.28 Å and all at 2.43 Å), −19.7; all at 2.28 Å, all at 2.43 Å and half at 2.61 Å, −16.6; none at 2.28 Å, none at 2.43 Å and all at 2.61 Å (0.3 μB on Mn), −2.6; no moments, 0. With each relaxed and with the full k-points, this state lies 25 meV per magnetic atom below the state without moments. The atoms that count as magnetic here are half of the Mn.", "This order strains the crystal by up to 0.3%, which is averaged out in the structure above.", "Band gap (PBE): none, so it is a metal. The density of states at the Fermi level, averaged over about 0.1 eV, is 0.59 per eV per atom."]}, "run_times": {"this_calculation": ["VASP, PBE single point, 21 runs: from 12 s (6 atoms, 8×8×8 k-mesh, light settings) to 10 min (12 atoms, 180 k-points, spin-polarised, light settings) on 16 vCPUs, summing to 35 min.", "The learned potential PET-OMat, finite-difference Hessian to precondition DFT's relaxation, 7 runs (6 atoms): 6 to 10 s each on 4 vCPUs (AMD EPYC), summing to 52 s.", "VASP, PBE relaxation, 7 runs (6 atoms): from 40 s (360 k-points, 3 steps) to 4.8 min (7×7×7 k-mesh, spin-polarised, 6 steps) on 16 vCPUs, summing to 19 min.", "VASP, PBE single point with band energies (6 atoms, 864 k-points, bands at 367 k-points, spin-polarised): 3.5 min on 16 vCPUs (AMD EPYC).", "Together these used 15 vCPU-hours."]}}